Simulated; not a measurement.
{"property": "formation energy and charge levels of a defect in a 2D semiconductor or insulator", "host": "monolayer WSe₂ (2H)", "formula": "WSe2", "defect": "the atoms of OH on a site of Se", "symbol": "OH_Se", "series": ["Groups on a site of Se, in monolayer WSe₂, with what is put in changing", "Monolayers with OH on the site of an anion, with the host changing", "OH_Se in monolayer WSe₂, with the biaxial strain changing"], "method": "Plane-wave PAW DFT in our DFT code, on a free-standing monolayer that repeats only in its plane, with no symmetry and no vibrations. r²SCAN+rVV10 made 88 rough relaxations in a cell of 48 sites at one k-point, from different sites, remade bonds, random moves and net spins, and from the lowest neutral shapes among 120 relaxations in the learned potential PET-MAD and in another. r²SCAN+rVV10 relaxed the lowest few at each charge in the main cell of 108 sites at Γ, and HSE06, which has no dispersion here, relaxed the lowest few of those, and each charge's shape at the next. r²SCAN+rVV10 also tried HSE06's lowest. rev-vdW-DF2 relaxed only r²SCAN+rVV10's lowest, or failing that HSE06's. Each of these three functionals has its own lattice, which is held. Forces were brought under 0.025 eV/Å. The charges from −2 to +2 were tried. The screened hybrid is a single point on HSE06's structure. It is r²SCAN with a share of exact exchange that follows the sheet's calculated screening, from 6% at short range to 100% at long range. Spin–orbit coupling is only in the values that name it, which are single points with any moment along the normal. Each listed charge's lowest state in the main cell was tested by our DFT code's search for lower electronic states. A charged cell is corrected to a lone defect by our own form of the dielectric-slab correction (after Komsa and others, Phys. Rev. X 4, 031044), with r²SCAN+rVV10's static polarisabilities and the far atoms' potentials.", "lab_check_and_known_error": "This kind missed its lab check for levels, sites and ionisation energies, and passed it for the type of doping. The levels were measured by tunnelling in Mo and W dichalcogenides on substrates, while these sheets are free, and are themselves uncertain by 0.1 to 0.35 eV. With spin–orbit shifts added, HSE06's one-electron levels missed 21 measured depths by 0.30 eV on average (14% of the gap, against a mark of 10%), mostly by being shallower, and ordered 87% of clearly different pairs rightly. Its charge transition levels missed 12 by 0.29 eV (15%), the screened hybrid's by 0.27 (14%), and both ordered only 55% rightly. HSE06 had the measured type of doping in 24 of 26 cases, and the site, shape or spin in 10 of 14, some of them measured on thicker crystals, and two hosts' ionisation energies missed by 3% on average. Before doubtful measurements were set aside those were 25 of 29, 10 of 15 and, for three hosts, 6%. No formation energy was checked against a measurement. In r²SCAN+rVV10, and mostly in Mo and W dichalcogenides, a cell about twice as large moved formation energies and levels by 0.02 eV on average (under 1% of the mean energy or gap), though a shallow carrier's can move by 0.2. In that functional VASP repeated 49 formation energies to 0.02 eV on average (0.7% of their mean size), and 99 levels to under 0.01 eV (0.3% of the gap). In 59 cases from across this kind, a search with three times the starts found an HSE06 state that was over 0.1 eV lower (4% of a typical gap) at 10 of 195 charges, by up to 0.85 eV, though at none in a Mo or W dichalcogenide.", "definitions": "A defect counts as named while its guests stay near their sites and no other atom leaves its own by most of a bond. Other defects of the same atoms, such as swaps, weren't searched in full. Charge transition levels are thermodynamic, between the lowest shapes and spins found at each charge, and include the weakly screened energy of charging a sheet in vacuum. Of the band gaps, only the screened hybrid's and G₀W₀'s have that energy too, so a level just beyond another method's edge (a negative depth) can be inside a free sheet's gap. The screened hybrid's depths can be a few tenths of an eV too large, as its gap is mostly wider than G₀W₀'s and lacks spin–orbit coupling. A substrate or a dielectric would narrow the gap, and make donors and acceptors shallower. A carrier spreads over the cell if its mean weight on the outer half of the atoms is over 60% of that on all. A charge that is only such a carrier isn't counted, and a method that doesn't hold a charge has no value for its levels. A defect that is positive at mid-gap acts as a donor, and one that is negative as an acceptor, while a neutral one may still be a deep trap. There two charges are given where a level lies within 0.1 eV, and a neutral defect's spread carrier counts as given up. The screening length is 2π times the in-plane polarisability. One-electron levels are Kohn–Sham eigenvalues above that method's valence band, aligned by the far atoms with no charge correction. They're among the ten bands on either side of the last filled one, less those that spread over the cell. Without spin or spin–orbit coupling each holds two electrons. HSE06's solid reservoirs have r²SCAN+rVV10's cells, which are scaled to its own minimum unless they hold layers, chains or molecules. In a limit that is rich in one of the host's elements, the monolayer sets the other's, and no further compound is considered. A method in which the monolayer is unstable against its elements has no such limits. Heights count from the bent sheet, and nearest atoms are in Å from the defect's middle, with z along the normal. Moments are Hirshfeld's. A small v is a vacancy.", "notes": ["OH_Se(0) is counted, in r²SCAN+rVV10 and the runs that start from it, with another shape. There: One O lies 0.66 Å inwards and 0.13 Å sideways from a site of Se, with 3 W at 2.05 and 2.08 (×2) Å. One H lies 0.13 Å from the sheet's middle plane, bridging two atoms, with 3 W at 1.83 (×2) and 2.21 Å.", "At the charge +2, r²SCAN+rVV10 didn't hold a further hole at the defect.", "In r²SCAN+rVV10 the level to the charge -2 lies well inside the conduction band, and isn't listed.", "In HSE06 the charge -1 is stable over less than 0.15 eV, which is within the method's error."], "host_values": {"lattice_constants_Å": {"HSE06": [3.287], "r²SCAN+rVV10": [3.299], "rev-vdW-DF2": [3.304]}, "bonds_in_HSE06_Å": {"W–Se": [2.52]}, "band_gap_eV": {"HSE06": 2.08, "screened hybrid": 2.58, "r²SCAN+rVV10": 1.7, "rev-vdW-DF2": 1.6, "r²SCAN+rVV10 with spin–orbit coupling": 1.41, "G₀W₀ from r²SCAN, on HSE06's structure": 2.35}, "valence_band_from_the_vacuum_eV": {"HSE06": -5.47, "screened hybrid": -5.77, "r²SCAN+rVV10": -5.34, "rev-vdW-DF2": -5.31, "r²SCAN+rVV10 with spin–orbit coupling": -5.09}, "static_screening_length_in_r²SCAN+rVV10_Å": 44.1, "formation_energy_eV_per_formula_unit": {"HSE06": -1.94, "r²SCAN+rVV10": -1.62, "rev-vdW-DF2": -1.48}}, "formation_energy_when_neutral_eV": {"caution": "Some of these results are doubtful; see the notes after them.", "from O₂ gas, H₂ gas and solid Se (P3_121)": {"HSE06": 0.13, "r²SCAN+rVV10": -0.31, "rev-vdW-DF2": -0.38}, "on the two limits": "They are lower bounds, since a guest's own compounds with the host's elements may form first, which can raise them by several eV.", "W-rich, with O from O₂ gas and H from H₂ gas": {"HSE06": -0.84, "r²SCAN+rVV10": -1.12, "rev-vdW-DF2": -1.12}, "Se-rich, with O from O₂ gas and H from H₂ gas": {"HSE06": 0.13, "r²SCAN+rVV10": -0.31, "rev-vdW-DF2": -0.38}, "notes_on_the_results": {"caution": ["At the charge 0, r²SCAN+rVV10 has another shape or spin than HSE06, and rev-vdW-DF2 starts from that. In that shape the group has parted."]}}, "charge_with_the_Fermi_level_at_mid_gap": {"HSE06": "+1", "screened hybrid": "+1", "r²SCAN+rVV10": "+1", "rev-vdW-DF2": "+1"}, "charges_stable_within_the_gap": {"HSE06": [1, 0, -1], "screened hybrid": [1, 0, -1]}, "charge_transition_levels": [{"transition": "(+1/0)", "caution": "Some of these results are doubtful; see the notes after them.", "from_the_vacuum_eV": {"HSE06": -4.03, "screened hybrid": -4.07, "r²SCAN+rVV10": -4.16, "rev-vdW-DF2": -4.3, "r²SCAN+rVV10 with spin–orbit coupling": -4.17}, "above_the_valence_band_eV": {"HSE06": 1.44, "screened hybrid": 1.7, "r²SCAN+rVV10": 1.18, "rev-vdW-DF2": 1.01, "r²SCAN+rVV10 with spin–orbit coupling": 0.92}, "below_the_conduction_band_eV": {"HSE06": 0.63, "screened hybrid": 0.88, "r²SCAN+rVV10": 0.52, "rev-vdW-DF2": 0.59, "r²SCAN+rVV10 with spin–orbit coupling": 0.49}, "notes_on_the_results": {"caution": ["At the charge 0, r²SCAN+rVV10 has another shape or spin than HSE06, and rev-vdW-DF2 starts from that. In that shape the group has parted."]}}, {"transition": "(0/-1)", "caution": "Some of these results are doubtful; see the notes after them.", "from_the_vacuum_eV": {"HSE06": -3.48, "screened hybrid": -3.59, "r²SCAN+rVV10": -3.61, "rev-vdW-DF2": -3.76, "r²SCAN+rVV10 with spin–orbit coupling": -3.62}, "above_the_valence_band_eV": {"HSE06": 1.99, "screened hybrid": 2.18, "r²SCAN+rVV10": 1.73, "rev-vdW-DF2": 1.55, "r²SCAN+rVV10 with spin–orbit coupling": 1.47}, "below_the_conduction_band_eV": {"HSE06": 0.09, "screened hybrid": 0.4, "r²SCAN+rVV10": -0.03, "rev-vdW-DF2": 0.05, "r²SCAN+rVV10 with spin–orbit coupling": -0.06}, "notes_on_the_results": {"caution": ["At the charge 0, r²SCAN+rVV10 has another shape or spin than HSE06, and rev-vdW-DF2 starts from that. In that shape the group has parted."]}}], "agreement_of_the_methods": "HSE06, r²SCAN+rVV10 and rev-vdW-DF2 disagree on the sign of the formation energy from the elements, and span 0.51 eV, or 134% of the largest. HSE06, screened hybrid, r²SCAN+rVV10 and rev-vdW-DF2 agree on its charge at mid-gap. From the vacuum, the 4 functionals' (+1/0) levels span 0.27 eV, or 13% of HSE06's gap. From the vacuum, the 4 functionals' (0/-1) levels span 0.28 eV, or 13% of HSE06's gap.", "states": [{"charge": 1, "method": "HSE06", "net_spin_μB": 0, "structure": "One O lies 0.57 Å inwards from a site of Se, with 1 H at 0.96 Å and 3 W at 2.17 Å. One H lies 0.39 Å outwards from a site of Se, with 1 O at 0.96 Å.", "Bader_charges_e": ["O -1.26", "H +0.64"], "one_electron_levels_in_the_gap_eV": {"HSE06": ["2.04: empty, 53% on W, 36% on Se, 8% on H"], "r²SCAN+rVV10 with spin–orbit coupling": ["1.29 (×2): empty"]}, "charge_correction_eV": 0.76, "nearest_atoms": ["O 0.00 0.00 1.04", "H 0.00 0.00 2.00", "W -1.61 0.93 -0.09", "W 0.00 -1.86 -0.09", "W 1.61 0.93 -0.09", "Se 0.00 0.00 -1.80", "Se -3.22 0.00 1.62", "Se -1.61 -2.80 1.62", "Se -1.61 2.79 1.62", "Se 1.61 -2.80 1.62", "Se 3.23 0.00 1.62", "Se 1.62 2.79 1.62"], "next_states_found": [{"higher_by_eV": {"HSE06": 0.31}, "net_spin_μB": 0, "structure": "One O lies 0.68 Å inwards from a site of Se, with 3 W at 2.06 and 2.08 (×2) Å. One H lies 0.16 Å from the sheet's middle plane, in a hollow, with 3 W at 1.89 Å."}]}, {"charge": 0, "method": "HSE06", "net_spin_μB": 1, "structure": "One O lies 0.60 Å inwards from a site of Se, with 1 H at 0.96 Å and 3 W at 2.17 and 2.21 (×2) Å. One H lies 0.36 Å outwards from a site of Se, with 1 O at 0.96 Å.", "largest_moments_μB": ["W 0.44", "W 0.41", "W -0.15"], "Bader_charges_e": ["O -1.26", "H +0.62"], "one_electron_levels_in_the_gap_eV": {"HSE06": ["1.37: up, filled, 69% on W, 28% on Se"], "r²SCAN+rVV10 with spin–orbit coupling": ["0.73: filled"]}, "nearest_atoms": ["O 0.00 0.00 1.00", "H 0.00 0.00 1.97", "W 1.62 0.94 -0.09", "W 0.09 -1.92 -0.10", "W -1.61 1.05 -0.10", "Se -0.01 0.00 -1.78", "Se 3.24 0.01 1.62", "Se 1.63 2.80 1.62", "Se -3.20 0.03 1.60", "Se -1.58 -2.78 1.61", "Se 1.67 -2.80 1.64", "Se -1.59 2.86 1.65", "W -3.25 -1.88 -0.04"], "next_states_found": [{"higher_by_eV": {"HSE06": 0.02}, "net_spin_μB": 1, "structure": "One O lies 0.66 Å inwards and 0.14 Å sideways from a site of Se, with 3 W at 2.04 and 2.07 (×2) Å. One H lies 0.13 Å from the sheet's middle plane, bridging two atoms, with 3 W at 1.83 (×2) and 2.23 Å."}, {"higher_by_eV": {"HSE06": 0.05}, "net_spin_μB": 1, "structure": "One O lies 0.44 Å inwards from a site of Se, with 1 H at 0.98 Å and 3 W at 2.19 Å. One H lies 0.54 Å outwards from a site of Se, with 1 O at 0.98 Å."}]}, {"charge": -1, "method": "HSE06", "net_spin_μB": 0, "structure": "One O lies 0.26 Å inwards from a site of Se, with 1 H at 0.98 Å and 3 W at 2.19 Å. One H lies 0.72 Å outwards from a site of Se, with 1 O at 0.98 Å. Of the host's atoms, these have drawn together: W–W from 3.29 to 2.87 Å (×3).", "Bader_charges_e": ["O -1.22", "H +0.55"], "one_electron_levels_in_the_gap_eV": {"HSE06": ["1.15: filled, 58% on W, 33% on Se, 5% on H"], "r²SCAN+rVV10 with spin–orbit coupling": ["0.81 (×2): filled"]}, "charge_correction_eV": 0.74, "nearest_atoms": ["O 0.00 0.00 1.32", "H 0.00 0.00 2.30", "W -1.43 0.83 -0.11", "W 0.00 -1.66 -0.11", "W 1.44 0.83 -0.11", "Se -1.60 2.75 1.59", "Se 1.58 -2.76 1.59", "Se 3.19 0.02 1.59", "Se 1.61 2.75 1.59", "Se -3.18 0.01 1.59", "Se -1.57 -2.76 1.59", "Se 0.00 0.00 -2.02"], "next_states_found": [{"higher_by_eV": {"HSE06": 0.22}, "net_spin_μB": 0, "structure": "One O lies 0.66 Å inwards and 0.17 Å sideways from a site of Se, with 3 W at 2.03 and 2.07 (×2) Å. One H lies 0.11 Å from the sheet's middle plane, bridging two atoms, with 2 W at 1.81 Å."}, {"higher_by_eV": {"HSE06": 0.24}, "net_spin_μB": 2, "structure": "One O lies 0.69 Å inwards and 0.14 Å sideways from a site of Se, with 3 W at 2.03 and 2.08 (×2) Å. One H lies 0.13 Å from the sheet's middle plane, bridging two atoms, with 3 W at 1.83 (×2) and 2.27 Å."}]}], "lowest_neutral_shapes_of_the_search": [{"method": "r²SCAN+rVV10, roughly, in the small cell", "above_the_lowest_eV": 0.0, "net_spin_μB": 1, "structure": "One O lies 0.65 Å inwards and 0.13 Å sideways from a site of Se, with 3 W at 2.05 and 2.08 (×2) Å. One H lies 0.11 Å from the sheet's middle plane, bridging two atoms, with 3 W at 1.83 (×2) and 2.20 Å."}, {"method": "r²SCAN+rVV10, roughly, in the small cell", "above_the_lowest_eV": 0.03, "net_spin_μB": 1, "structure": "One O lies 0.42 Å inwards and 0.24 Å sideways from a site of Se, with 1 H at 0.97 Å and 3 W at 2.15 (×2) and 2.59 Å. One H lies 0.51 Å outwards and 0.52 Å sideways from a site of Se, with 1 O at 0.97 Å."}, {"method": "r²SCAN+rVV10, roughly, in the small cell", "above_the_lowest_eV": 0.03, "net_spin_μB": 1, "structure": "One O lies 0.46 Å inwards from a site of Se, with 1 H at 0.98 Å and 3 W at 2.20 Å. One H lies 0.53 Å outwards and 0.07 Å sideways from a site of Se, with 1 O at 0.98 Å."}, {"method": "r²SCAN+rVV10, roughly, in the small cell", "above_the_lowest_eV": 0.09, "net_spin_μB": 1, "structure": "One O lies 0.67 Å inwards from a site of Se, with 3 W at 2.05, 2.09 and 2.12 Å. One H lies 0.09 Å from the sheet's middle plane, in a hollow, with 3 W at 1.83, 1.89 and 2.09 Å."}], "run_times": ["r²SCAN+rVV10 single point in our DFT code (48 atoms): 18 s on 4 vCPUs (AMD EPYC).", "r²SCAN+rVV10 rough relaxations of the search, up to eight in turn, in our DFT code, 18 runs (49 atoms): 88 to 3,245 s each on 4 vCPUs (AMD EPYC, Intel Xeon).", "relaxations with a learned potential, and not DFT (49 atoms): 6 s on one shared H100.", "relaxations with the learned potential PET-MAD, and not DFT (49 atoms): 74 s on 16 vCPUs (Intel Xeon).", "r²SCAN+rVV10 single point in our DFT code, 5 runs (108 to 109 atoms): 47 to 91 s each on 16 vCPUs (AMD EPYC).", "r²SCAN+rVV10 relaxation in our DFT code, 16 runs (109 atoms): 60 to 436 s each on 16 vCPUs (AMD EPYC, Intel Xeon).", "HSE06 single point in our DFT code (108 atoms): 17 s on one H200.", "HSE06 relaxation in our DFT code, 11 runs (109 atoms): 12 to 44 s each on one H200.", "HSE06 search for a lower electronic state in our DFT code, 3 runs (109 atoms): 65 to 70 s each on one H200.", "r²SCAN+rVV10 search for a lower electronic state in our DFT code, 4 runs (109 atoms): 328 to 801 s each on 16 vCPUs (AMD EPYC, Intel Xeon).", "screened hybrid single point in our DFT code (108 atoms): 36 s on one H200.", "screened hybrid single point with a search for a lower electronic state in our DFT code, 3 runs (109 atoms): 53 to 146 s each on one H200.", "rev-vdW-DF2 single point in our DFT code (108 atoms): 42 s on 16 vCPUs (AMD EPYC).", "rev-vdW-DF2 relaxation with a search for a lower electronic state in our DFT code, 3 runs (109 atoms): 76 to 237 s each on 16 vCPUs (AMD EPYC).", "r²SCAN+rVV10 spin–orbit single point in our DFT code (108 atoms): 15 s on one H200.", "r²SCAN+rVV10 spin–orbit single point with a search for a lower electronic state in our DFT code, 3 runs (109 atoms): 24 to 51 s each on one H200.", "HSE06 search for a lower electronic state in our DFT code, in which at least one calculation stopped for want of memory (109 atoms): 2,661 s on 16 vCPUs (AMD EPYC 9755).", "HSE06 search for a lower electronic state in our DFT code (109 atoms): 792 s on 60 vCPUs (AMD EPYC)."]}